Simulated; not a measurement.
{"formula": "Ag4Au2Sn", "space_group": "C2/m", "property": "Bader charges", "method": {"name": "r²SCAN, with Bader's analysis of the density", "program": "our DFT code", "known_error": "In our tests on over 100 crystals, our DFT code's and VASP's mean charges of an element differed by 0.01 e in the median, and by about 0.3 e at most, in perchlorates, where our DFT code's match a calculation with all the electrons."}, "notes": ["A Bader charge is not an oxidation state: in a salt it's usually smaller, and in an alloy it also counts how the atoms share the space.", "Our own script averages the atoms' charges, and gives any maximum of the density on a bond between two like atoms of a non-metal or metalloid to those atoms.", "Electrons between the atoms, as in an electride, count as an atom's unless the density has a maximum there.", "The values leave out spin–orbit coupling."], "caution": "The crystal's structure or ground state is in some doubt; see the notes after the results.", "structure": {"cell": {"a": 6.62, "b": 7.987, "c": 5.083, "beta": 103.34}, "sites": [["Ag", "8j", 0.1003, 0.3191, 0.7782], ["Au", "4i", 0.2242, 0, 0.5964], ["Sn", "2a", 0, 0, 0]], "relaxed_in": "r²SCAN", "starting_structure": "a calculated one from the Alexandria database"}, "values": {"mean_charges_e": {"Ag": 0.08, "Au": -0.42, "Sn": 0.51}, "mean_basin_volumes_Å3": {"Ag": 17.5, "Au": 21.1, "Sn": 18.6}}, "ground_state": {"method": "r²SCAN", "program": "our DFT code", "energy_above_hull_meV_per_atom": 78, "magnetic_order": "none"}, "notes_on_the_results": {"notes": ["The remaining notes are on the crystal's structure and ground state.", "The crystal's relaxation moved far from the starting structure."]}, "run_times": {"this_property": ["Our DFT code, r²SCAN single point with Bader charges (7 atoms, 672 k-points): 76 s on 4 vCPUs (Intel Xeon)."]}}